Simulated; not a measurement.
{"formula": "Sr2Ca2Pd15", "space_group": "R-3m", "property": "orbital make-up of the electronic states", "method": {"name": "r²SCAN, with Löwdin's projections of the states", "program": "our DFT code", "known_error": "In our tests on 61 crystals, our DFT code and VASP agreed within 0.05 eV on a centre and 1 point on a share nine times in ten, but another choice of orbitals often changes a share by 10 to 60% of itself, and typically moves a centre by 0.1 eV, or by 0.3 for an early metal's d and 0.7 for a metal's p."}, "notes": ["Our DFT code projects the states on free atoms' orbitals, made orthogonal by Löwdin's method, and our own script averages over energy, so counts and shares are approximate.", "A shell's centre is the mean energy of the middle 80% of its filled states, over all its element's atoms, and its marks are the means around their 10% and 90% points. Its count includes its share of the bonds, so a formally empty shell has one too.", "Energies are from the Fermi level, and states are counted down to −12 eV. A shell may have gaps between its marks, so its centre is a mean and needn't be a level. Weight in a distant band can pull a mark far out, and the centre too.", "Densities of states are of both spins, and are converged to about 5%, except beside narrow peaks and in dips. Those at the Fermi level are averaged over about 0.1 eV, so beside a steep edge they take in its tail.", "The rest of the states lies in shells that aren't named, such as most elements' outer s, or in no orbital, as between the atoms. Most metals' empty p shells aren't projected on, so their neighbours' counts and shares take in part of that weight.", "The empty d shells of Sr and Ca are projected on for the shares, and not for the counts.", "The d shells of Sr and Ca are wide enough to take in part of the neighbours' states, so their weight at the Fermi level can be too high."], "values": {"filled_shells": {"Pd 4d": {"electrons_per_atom": 9.4, "centre_eV": -2.41, "lower_mark_eV": -4.1, "upper_mark_eV": -0.7}}, "states_at_the_fermi_level_per_eV_per_atom": 0.9, "mean_states_per_eV_per_atom_in_ranges_from_the_fermi_level": {"−1.5 to 0 eV": 1.49, "−0.3 to 0 eV": 0.94, "0 to 0.3 eV": 0.56, "0 to 1.5 eV": 0.35}, "shares_at_the_fermi_level_percent": {"Pd 4d": 87, "Sr 4d": 2, "Ca 3d": 1, "the rest": 9}, "states_at_the_fermi_level_per_eV_per_atom_of_its_element": {"Sr 4d": 0.16, "Ca 3d": 0.11, "Pd 4d": 0.99}}, "structure": {"cell": {"a": 9.306, "c": 13.779}, "sites": [["Sr", "6c", 0, 0, 0.3563], ["Ca", "6c", 0, 0, 0.1059], ["Pd", "9d", 0.5, 0, 0.5], ["Pd", "18f", 0.3036, 0, 0], ["Pd", "18h", 0.1644, 0.8356, 0.4885]], "relaxed_in": "r²SCAN", "starting_structure": "a calculated one from the Alexandria database"}, "ground_state": {"method": "r²SCAN", "program": "our DFT code", "energy_above_hull_meV_per_atom": 44, "magnetic_order": "none"}, "notes_on_the_results": {"notes": ["Within 1.5 eV of the Fermi level the density of states, per eV and atom and averaged over about 0.1 eV, is highest (2.05) at the lower end of that range. Within 1.5 eV of the Fermi level it is lowest (0.26) at +0.45 eV."]}, "run_times": {"this_property": ["Our DFT code, r²SCAN single point with density of states, 2 runs (19 atoms, 5×5×5 k-mesh, 10×10×10 k-mesh for the density of states): 73 s to 2.0 min each on 16 vCPUs (Intel Xeon).", "Of these, the runs added for the analysis of the shells (methods run: r²SCAN) used 19 vCPU-minutes.", "Of these, the runs added for the analysis of the Fermi level (methods run: r²SCAN) used 33 vCPU-minutes.", "A calculation may also rest on runs that weren't added for it."]}}